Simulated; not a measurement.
{"formula": "La3S4", "space_group": "I-43d", "property": "the elastic constants, and the bulk, shear and Young's moduli", "method": {"name": "small strains, starting from the crystal as relaxed in revPBE+D3", "program": "our DFT code", "run_in": "revPBE+D3", "as_run": ["Our DFT code strained the relaxed crystal, in revPBE+D3."], "in_general": "The cell is strained slightly along each independent direction, its atoms are relaxed, and the elastic constants are read from the stresses, in the ground state's own method and magnetic order. The moduli are Hill's means for a dense polycrystal at 0 K. They say how a perfect crystal gives at first, and nothing of when it yields or breaks. Our DFT code, VASP or ABINIT gives the forces and stresses, and our own scripts fit the constants to them. Outside our DFT code they also relax the atoms, and they correct VASP's stress for its cutoff."}, "notes": ["Our DFT code strained the relaxed crystal, in revPBE+D3."], "values": {"bulk_modulus_in_GPa": 83, "shear_modulus_in_GPa": 38, "Young's_modulus_in_GPa": 98}, "structure": {"cell": {"a": 8.602}, "sites": [["La", "12a", 0.375, 0, 0.25], ["S", "16c", 0.0761, 0.0761, 0.0761]], "relaxed_in": "revPBE+D3", "starting_structure": "a measured one from the Crystallography Open Database"}, "notes_on_the_results": {"notes": ["Elastic constants in GPa (atoms relaxed under strains of about 2%): C₁₁ = 137, C₁₂ = 55.7, C₄₄ = 35.8.", "A polycrystal, by Hill's mean: bulk modulus 82.8 GPa, shear modulus 37.7 GPa, Young's modulus 98.1 GPa, Poisson's ratio 0.30."]}, "run_times": {"this_calculation": ["Our DFT code, revPBE+D3 relaxation in a fixed cell for the elastic constants, 2 runs (14 atoms, 9×9×9 k-mesh): 74 s (7 steps) and 2.5 min (5 steps) on 16 vCPUs."]}}